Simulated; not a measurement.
{"material": "Hf0.5Zr0.5O2 with Al on 6.25% of the cation sites and compensating vacancies on 1.56% of the O sites, as a (001) film at +3% biaxial strain", "series": ["Hf0.5Zr0.5O2 with 2 Al on cation sites and 1 anion vacancy, in a cell of 32 formula units, as a (001) film: the strain changes", "Fluorite oxides with 2 Al on cation sites and 1 anion vacancy, in a cell of 32 formula units, as a (001) film at +3% strain: the host changes", "Hf0.5Zr0.5O2 with 2 X on cation sites and 1 anion vacancy, in a cell of 32 formula units, as a (001) film at +3% strain: the element X changes"], "method": "Plane-wave PAW DFT in our DFT code, with static nuclei, in a neutral periodic cell of 32 formula units, Hf15Zr15Al2O63. Structures were searched with the learned potential PET-MAD, which also proposed the steps, and relaxed on r²SCAN+rVV10's forces at the k-point (¼, ¼, ¼). Values in r²SCAN, PBEsol and LDA are each relaxed again in that functional, on its own lattice, and HSE06's are single points on the r²SCAN+rVV10 structures. Energies, gaps and charges are taken on four k-points that include Γ, after a search for lower electronic states, which also tries spin in the main method, and in the others if the gap is narrow. A gap is between the last filled and the first empty level there, a defect's included. The smooth cutoff is centred at 570 eV, or 510 eV in HSE06. The film is a bulk cell with no surfaces, whose plane is held at this strain from the same composition's stress-free polar phase (positive is tensile). It can stretch and shear out of that plane. The polar phase's long axis is a, its polar and spacer layers alternate along b, and its polar axis is c. Space groups are those of the pure oxides. Each phase was tested for a plateau by relaxing its atoms further, towards 0.001 eV/Å, and then its cell if they moved, and any fall of over 0.5 meV per formula unit was kept. The cations are in one fixed quasi-random arrangement. Coordinations are Hoppe's effective ones, with their weighted bond lengths. PET-MAD tried each compensating vacancy or guest anion on each site in turn, separately in each stress-free phase. The search for the tetragonal phase leans against forms in which Hf and Zr lose their eighth bond, and of two searches for a sevenfold phase, one that keeps it whole is preferred to one that half collapses. Each rival phase is clamped to the same plane, in the lowest of the orientations that fit it best. The polar phase has the film's named orientation, and is listed again in its own lowest one, which is the fair match for its rivals. Lattices are in the first one's axes. The orientations that are tried follow the pure phase's shape and symmetry, so with dopants or vacancies an untried one can lie lower. The other methods keep the main one's orientations, which needn't be their lowest, as the functionals differ in how far they favour a denser one. A phase that wasn't found may last in an orientation that fits less well. Two cells' levels are lined up by the mean electrostatic potential at their O atoms. There is no vibrational, surface or interface energy.", "known_errors": ["The checks against measurements give mean differences, for r²SCAN+rVV10 unless another method is named. Our marks were set beforehand. A value's is in brackets, and changes between compositions or stresses have to be within 50% of their size, with 80% going the right way.", "The polar phase's lattice constants, against measured ones of HfO2 with Ce, Y or Zr and of ZrO2: 0.6% off on 16 values (mark 1%). This met our marks.", "The HSE06 gap, against a film of Hf0.5Zr0.5O2: 6% too high on 1 value (mark 10%). This met our marks.", "The tetragonal phase's energy over the monoclinic's at 0 K, against the heats of that change in hot HfO2 and ZrO2: 28% too high on 2 values (mark 30%); the change is 98% off. This missed our marks.", "Whether the dopants with which one lab found a high remanent polarisation (Y, La, Sr, Ba, Nd, Sm and Er) favour polar over monoclinic HfO2, at 6.25%, more than those with a low one (Al, Ga, In, Mg, Co and Ni): 42 of 42 pairs go the right way. This met our marks. The order within either group wasn't tested.", "Which way HfO2's phases move with more Y, Sr, Ba, Mg or Ce, against experiment: 5 of 6 go the right way. This met our marks. The wrong one is Mg's.", "Other dopants weren't checked, nor the effects of vacancies or strain.", "VASP's r²SCAN+rVV10 differs by 6% on 23 energies (of 36 meV per formula unit on average).", "In undoped crystals, on 33 energies (of 47 meV per formula unit on average), the differences from the RPA are 6% for r²SCAN+rVV10, 33% for r²SCAN, 13% for PBEsol, 35% for LDA and 50% for HSE06.", "A doped cell's stress-free phases are searched twice, the second time harder. So a lower form may remain.", "Another quasi-random arrangement of the dopants changed 84 energies between phases by 24% on average, and 28 meV per formula unit at most."], "energy_over_the_monoclinic_phase_meV_per_formula_unit": {"antipolar orthorhombic (Pbca)": {"r²SCAN+rVV10": 89.6, "r²SCAN": 115.1, "PBEsol": 104.5, "LDA": 87.3, "HSE06": 129.8, "methods_agree_on_the_sign": "yes"}, "best-oriented polar": {"r²SCAN+rVV10": 67.3, "r²SCAN": 77.8, "PBEsol": 85.5, "LDA": 78.5, "HSE06": 89.8, "methods_agree_on_the_sign": "yes"}}, "lowest_of_these": {"r²SCAN+rVV10": "monoclinic", "r²SCAN": "monoclinic", "PBEsol": "monoclinic", "LDA": "monoclinic", "HSE06": "monoclinic"}, "phases": {"polar orthorhombic (Pca2₁)": {"search": "PET-MAD relaxed 1 start, of which 0 kept this phase, and r²SCAN+rVV10 refined 1.", "not_found": "In r²SCAN+rVV10 it distorted past our own limits for counting it as that phase, or changed its variant. It ended 0.35 Å rms from the pure polar phase, with 8 atoms over 0.7 Å from its sites, and 44% of the way to the monoclinic phase. That end lies at +77.3 meV per formula unit from the monoclinic phase."}, "monoclinic (P2₁/c)": {"search": "PET-MAD relaxed 18 starts, of which 18 kept this phase, and r²SCAN+rVV10 refined 2.", "r²SCAN+rVV10": {"a_b_c_A": [5.397, 5.169, 5.084], "angles_deg": [90.2, 99.5, 90.0], "volume_per_cation_site_A3": 34.97, "by_element": {"Al": {"coordination": 5.0, "bond_A": 1.916, "bader_charge_e": 2.59}, "Hf": {"coordination": 6.5, "bond_A": 2.125, "bader_charge_e": 2.72}, "Zr": {"coordination": 6.4, "bond_A": 2.133, "bader_charge_e": 2.68}, "O": {"coordination": 3.3, "bond_A": 2.116, "bader_charge_e": -1.37}}, "mean_stress_in_the_plane_GPa": 4.1}, "r²SCAN": {"a_b_c_A": [5.418, 5.181, 5.099], "angles_deg": [90.2, 99.6, 90.0]}, "PBEsol": {"a_b_c_A": [5.387, 5.165, 5.081], "angles_deg": [90.2, 99.8, 90.0]}, "LDA": {"a_b_c_A": [5.334, 5.127, 5.037], "angles_deg": [90.2, 99.8, 90.0]}, "gap_eV": {"r²SCAN+rVV10": 4.3, "r²SCAN": 4.34, "PBEsol": 3.75, "LDA": 3.7, "HSE06": 5.41}, "lowest_sites_found": [{"what": "anion vacancy", "bonded_sites": ["Al", "Hf", "Zr"], "nearest_dopant_A": 2.1}]}, "antipolar orthorhombic (Pbca)": {"search": "PET-MAD relaxed 17 starts, of which 17 kept this phase, and r²SCAN+rVV10 refined 1.", "r²SCAN+rVV10": {"a_b_c_A": [5.397, 5.169, 4.877], "angles_deg": [90.4, 90.5, 90.0], "volume_per_cation_site_A3": 34.01, "by_element": {"Al": {"coordination": 4.7, "bond_A": 1.92, "bader_charge_e": 2.58}, "Hf": {"coordination": 6.8, "bond_A": 2.152, "bader_charge_e": 2.73}, "Zr": {"coordination": 6.5, "bond_A": 2.159, "bader_charge_e": 2.68}, "O": {"coordination": 3.3, "bond_A": 2.136, "bader_charge_e": -1.37}}, "mean_stress_in_the_plane_GPa": 11.0}, "r²SCAN": {"a_b_c_A": [5.418, 5.181, 4.891], "angles_deg": [90.4, 90.5, 90.0]}, "PBEsol": {"a_b_c_A": [5.387, 5.165, 4.871], "angles_deg": [90.4, 90.5, 90.0]}, "LDA": {"a_b_c_A": [5.334, 5.127, 4.83], "angles_deg": [90.4, 90.5, 90.0]}, "gap_eV": {"r²SCAN+rVV10": 4.1, "r²SCAN": 4.12, "PBEsol": 3.61, "LDA": 3.58, "HSE06": 5.23}, "lowest_sites_found": [{"what": "anion vacancy", "bonded_sites": ["Al", "Zr", "Zr"], "nearest_dopant_A": 2.2}]}, "tetragonal (P4₂/nmc)": {"search": "PET-MAD relaxed 1 start, of which 0 kept this phase, and r²SCAN+rVV10 refined 1.", "not_found": "In r²SCAN+rVV10 it distorted past our own limits for counting it as that phase. It ended 0.53 Å rms from the pure tetragonal phase, with 4 atoms over 0.7 Å from its sites, and 19% of the way to the antipolar phase. That end lies at +53.9 meV per formula unit from the monoclinic phase."}, "best-oriented polar": {"search": "PET-MAD relaxed 18 starts, of which 17 kept this phase, and r²SCAN+rVV10 refined 1.", "r²SCAN+rVV10": {"a_b_c_A": [5.397, 5.169, 4.935], "angles_deg": [90.4, 90.1, 90.0], "volume_per_cation_site_A3": 34.42, "by_element": {"Al": {"coordination": 5.0, "bond_A": 1.908, "bader_charge_e": 2.59}, "Hf": {"coordination": 6.2, "bond_A": 2.122, "bader_charge_e": 2.73}, "Zr": {"coordination": 6.2, "bond_A": 2.14, "bader_charge_e": 2.69}, "O": {"coordination": 3.1, "bond_A": 2.114, "bader_charge_e": -1.37}}, "mean_stress_in_the_plane_GPa": 7.4}, "r²SCAN": {"a_b_c_A": [5.418, 5.181, 4.959], "angles_deg": [90.2, 90.2, 90.0]}, "PBEsol": {"a_b_c_A": [5.387, 5.165, 4.927], "angles_deg": [90.5, 90.1, 90.0]}, "LDA": {"a_b_c_A": [5.334, 5.127, 4.88], "angles_deg": [90.6, 90.1, 90.0]}, "gap_eV": {"r²SCAN+rVV10": 3.95, "r²SCAN": 3.98, "PBEsol": 3.54, "LDA": 3.51, "HSE06": 5.08}}, "non-polar orthorhombic (Pbcn)": {"not_found": "It wasn't found without stress, so it wasn't tried as a film."}}, "r²SCAN+rVV10_structure_of_the_polar_start's_end": {"cell_A": [[10.795, 0.0, 0.0], [0.0, 10.339, 0.0], [-0.785, -0.004, 9.933]], "fractional_positions": {"Al": "0.9813 0.0153 0.9932; 0.2228 0.4818 0.2689", "Hf": "0.0245 0.0166 0.5099; 0.9901 0.2664 0.7814; 0.0153 0.5122 0.4831; 0.9938 0.7837 0.2667; 0.2782 0.2420 0.5028; 0.2596 0.7304 0.4807; 0.4747 0.2478 0.2534; 0.4847 0.2745 0.7776; 0.5338 0.5127 0.0100; 0.5081 0.5114 0.4862; 0.4907 0.7740 0.2767; 0.7377 0.9774 0.7765; 0.7595 0.2365 0.9892; 0.7789 0.2344 0.5122; 0.7776 0.7366 0.0085", "Zr": "0.9826 0.2410 0.2439; 0.0271 0.5166 0.0137; 0.9743 0.7410 0.7473; 0.2240 0.0136 0.2435; 0.2367 0.9853 0.7665; 0.2584 0.2436 0.0071; 0.2267 0.5078 0.7429; 0.2864 0.7164 0.0210; 0.5055 0.0148 0.9893; 0.5237 0.0183 0.5108; 0.4754 0.7390 0.7425; 0.7267 0.0128 0.2468; 0.7437 0.4750 0.2775; 0.7274 0.5096 0.7424; 0.7620 0.7372 0.4851", "O": "0.1340 0.1623 0.1345; 0.1110 0.1429 0.3808; 0.1942 0.1007 0.6146; 0.1025 0.0988 0.8879; 0.0582 0.4138 0.1909; 0.1810 0.4071 0.4303; 0.0603 0.4084 0.6629; 0.1531 0.3831 0.9008; 0.2008 0.5790 0.1161; 0.1110 0.6396 0.3559; 0.1330 0.6410 0.6136; 0.1189 0.6563 0.8800; 0.0663 0.9172 0.1325; 0.1518 0.8899 0.3935; 0.0656 0.9026 0.6881; 0.3806 0.1100 0.1225; 0.3605 0.1050 0.3767; 0.4407 0.1521 0.6193; 0.3557 0.1250 0.8669; 0.3084 0.3469 0.1874; 0.4287 0.3425 0.4253; 0.3130 0.3481 0.6824; 0.4204 0.3539 0.9492; 0.4520 0.6564 0.1119; 0.3550 0.6002 0.3571; 0.3814 0.6070 0.6126; 0.3678 0.6025 0.8726; 0.3117 0.8445 0.1820; 0.4168 0.8461 0.4408; 0.3060 0.8363 0.6614; 0.3785 0.8699 0.9081; 0.6325 0.1430 0.1145; 0.6135 0.1456 0.3742; 0.6944 0.0924 0.6122; 0.6090 0.1342 0.8618; 0.5654 0.4050 0.1888; 0.6767 0.4030 0.4506; 0.5572 0.4178 0.6714; 0.6587 0.3902 0.9071; 0.7013 0.5918 0.1107; 0.6120 0.6333 0.3605; 0.6301 0.6454 0.6147; 0.6135 0.6442 0.8731; 0.5567 0.9157 0.1664; 0.6541 0.8886 0.4029; 0.5592 0.9048 0.6876; 0.6627 0.8952 0.9405; 0.8857 0.1027 0.1125; 0.8637 0.1071 0.3751; 0.9445 0.1529 0.6165; 0.8582 0.1180 0.8637; 0.8090 0.3288 0.1697; 0.9099 0.3595 0.4084; 0.8160 0.3420 0.6909; 0.9204 0.3516 0.9454; 0.9489 0.6639 0.1082; 0.8671 0.6182 0.3597; 0.8837 0.6048 0.6144; 0.8631 0.6115 0.8719; 0.8138 0.8483 0.1837; 0.9202 0.8559 0.4382; 0.8087 0.8356 0.6663; 0.9071 0.8721 0.9064"}}, "run_times": ["one phase's search with PET-MAD, and its r²SCAN+rVV10 relaxations in our DFT code, 5 runs (95 atoms): 831 to 2,025 s each on 4 vCPUs (AMD EPYC).", "one phase's search with PET-MAD, and its r²SCAN+rVV10 relaxations in our DFT code, 5 runs (95 atoms): 923 to 1,705 s each on 8 vCPUs (AMD EPYC).", "tighter r²SCAN+rVV10 relaxations of the phases in our DFT code, 4 runs (95 atoms): 106 to 230 s each on 8 vCPUs (Intel Xeon).", "one phase's r²SCAN+rVV10 relaxations in our DFT code as a clamped film, with starts and steps from PET-MAD, 5 runs (95 atoms): 167 to 252 s each on 8 vCPUs (AMD EPYC, Intel Xeon).", "r²SCAN+rVV10 single points in our DFT code, with a search for lower electronic states and Bader charges (95 atoms): 1,102 s on 8 vCPUs (AMD EPYC).", "the phases, bands and saddle relaxed again in r²SCAN, in our DFT code, with steps from PET-MAD (95 atoms): 178 s on 8 vCPUs (AMD EPYC).", "tighter r²SCAN relaxations of the phases in our DFT code (95 atoms): 501 s on 8 vCPUs (Intel Xeon).", "r²SCAN single points in our DFT code, with a search for lower electronic states (95 atoms): 468 s on 8 vCPUs (AMD EPYC).", "the phases, bands and saddle relaxed again in PBEsol, in our DFT code, with steps from PET-MAD (95 atoms): 212 s on 8 vCPUs (AMD EPYC).", "tighter PBEsol relaxations of the phases in our DFT code (95 atoms): 407 s on 8 vCPUs (Intel Xeon).", "PBEsol single points in our DFT code, with a search for lower electronic states (95 atoms): 124 s on 8 vCPUs (AMD EPYC).", "the phases, bands and saddle relaxed again in LDA, in our DFT code, with steps from PET-MAD (95 atoms): 538 s on 8 vCPUs (Intel Xeon).", "tighter LDA relaxations of the phases in our DFT code (95 atoms): 170 s on 8 vCPUs (AMD EPYC).", "LDA single points in our DFT code, with a search for lower electronic states (95 atoms): 158 s on 8 vCPUs (Intel Xeon).", "HSE06 single points in our DFT code, with a search for lower electronic states (95 atoms): 28 s on one H100."]}